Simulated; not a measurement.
{"formula": "Cs2CdHfTe4", "space_group": "Fddd", "property": "Bader charges", "method": {"name": "r²SCAN+rVV10, with Bader's analysis of the density", "program": "our DFT code", "known_error": "In our tests on over 100 crystals, our DFT code's and VASP's mean charges of an element differed by 0.01 e in the median, and by about 0.3 e at most, in perchlorates, where our DFT code's match a calculation with all the electrons."}, "notes": ["A Bader charge is not an oxidation state: in a salt it's usually smaller, and in an alloy it also counts how the atoms share the space.", "Our own script averages the atoms' charges, and gives any maximum of the density on a bond between two like atoms of a non-metal or metalloid to those atoms.", "The values leave out spin–orbit coupling.", "The remaining notes are on the crystal's structure and ground state.", "The gap in r²SCAN+rVV10 is typically 20 to 30% too narrow, by our tests."], "structure": {"origin_choice": 2, "cell": {"a": 6.66, "b": 15.156, "c": 27.02}, "sites": [["Cs", "16g", 0.125, 0.125, 0.4442], ["Cd", "8a", 0.125, 0.125, 0.125], ["Hf", "8b", 0.125, 0.125, 0.625], ["Te", "32h", 0.1111, 0.2706, 0.933]], "relaxed_in": "r²SCAN+rVV10", "starting_structure": "a calculated one from the Alexandria database"}, "values": {"mean_charges_e": {"Cs": 0.8, "Cd": 0.49, "Hf": 1.71, "Te": -0.95}, "mean_basin_volumes_Å3": {"Cs": 42.0, "Cd": 23.7, "Hf": 17.5, "Te": 53.7}}, "ground_state": {"method": "r²SCAN+rVV10", "program": "our DFT code", "energy_above_hull_meV_per_atom": 16, "magnetic_order": "none"}, "run_times": {"this_property": ["Our DFT code, r²SCAN+rVV10 single point with Bader charges (16 atoms, 81 k-points): 33 s on 16 vCPUs (Intel Xeon)."]}}